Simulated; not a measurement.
{"formula": "AgO", "space_group": "P2_1/c", "property": "band gap under pressure", "method": {"name": "r²SCAN, from cells of slightly less and more volume with the shape and atoms relaxed, at 0 K", "program": "dft", "known_error": "In our tests of r²SCAN on nine mostly stiff crystals without moments, the gap's dE/d ln V was on average 1.0 eV from the measured one and its dE/dP 7 meV per GPa, though a soft crystal's error per GPa can be many times that."}, "caution": "Some of these results are doubtful; see the notes after them.", "values": {"gap_slope_with_pressure_meV_per_GPa": -22.8, "gap_slope_with_log_volume_eV": 1.66, "least_direct_gap_slope_with_log_volume_eV": 0.4, "hydrostatic_bulk_modulus_GPa": 72.8}, "structure": {"cell": {"a": 5.797, "b": 3.53, "c": 5.535, "beta": 107.13}, "sites": [["Ag", "2a", 0, 0, 0], ["Ag", "2d", 0.5, 0, 0.5], ["O", "4e", 0.2068, 0.1684, 0.7803]], "relaxed_in": "r²SCAN", "starting_structure": "a measured one from the Crystallography Open Database"}, "ground_state": {"method": "r²SCAN", "program": "dft", "energy_above_hull_meV_per_atom": 0, "band_gap_eV": 0.16, "magnetic_order": "none"}, "notes_on_the_results": {"notes": ["With 1% less and more volume (steps of 0.01 in ln V), and the shape and atoms relaxed, the pressure changes by +0.75 and −0.70 GPa, which is a bulk modulus of 72.8 GPa. Each 1% of volume changes a by 0.15%, b by 0.71% and c by 0.16%, and the angles too.", "The r²SCAN gap changes by −17 meV when squeezed and by +16 meV when stretched, so dE/d ln V is 1.66 eV and dE/dP is −22.8 meV per GPa.", "The least direct gap changes by −4 meV when squeezed and by +4 meV when stretched, so its dE/d ln V is 0.40 eV and its dE/dP is −5.5 meV per GPa.", "A slope of under 1 eV in the volume is within the method's error, so even its sign is unsure.", "The remaining notes are on the crystal's structure and ground state.", "In r²SCAN, a gap as narrow as this crystal's is often half the real one, or less."]}, "run_times": {"this_property": ["r²SCAN relaxation in a fixed cell, 7 runs (8 atoms, 336 k-points): from 5 s (1 step) to 12 s (4 steps) on 16 vCPUs (AMD EPYC), summing to 58 s.", "r²SCAN single point with band energies, 3 runs (8 atoms): from 6 s (210 k-points, bands at 327 k-points) to 8 s (224 k-points, bands at 301 k-points) on 16 vCPUs (AMD EPYC), summing to 21 s.", "Together these used 21 vCPU-minutes."]}}